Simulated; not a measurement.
{"formula": "Pd2PtAs", "space_group": "Cmcm", "property": "electric field gradients and quadrupole couplings", "method": {"name": "r²SCAN", "program": "dft", "known_error": "In our tests on 74 crystals, 83 quadrupole couplings of various elements lay typically 10% from the measured ones, and within 25% four times in five, though small ones can be far off."}, "notes": ["The gradients are for atoms at rest. Vzz is the tensor's principal value of largest size. A coupling is the size of eQVzz/h, for the isotope's tabulated quadrupole moment Q (Stone, IAEA, INDC(NDS)-0833, 2021).", "Spin–orbit coupling is left out, which can move the gradients at and beside Pt. In our tests it moved some heavy elements' by next to nothing, and Bi's in Bi₂Se₃ by over half."], "caution": "Some of these results are doubtful; see the notes after them.", "values": {"sites": {"Pd": {"Vzz_1e21_V_per_m2": null}, "Pt": {"Vzz_1e21_V_per_m2": null}, "As": {"Vzz_1e21_V_per_m2": 1.29, "asymmetry": 0.24, "Vzz_axis": "along b (towards a neighbouring Pt)", "isotope": "75As", "quadrupole_coupling_size_MHz": 9.67, "highest_NQR_line_MHz": 4.88}}}, "structure": {"cell": {"a": 3.824, "b": 8.394, "c": 7.759}, "sites": [["Pd", "8f", 0, 0.1465, 0.0656], ["Pt", "4c", 0, 0.4572, 0.25], ["As", "4c", 0, 0.7633, 0.25]], "relaxed_in": "r²SCAN", "starting_structure": "a calculated one from the Alexandria database"}, "ground_state": {"method": "r²SCAN", "program": "dft", "energy_above_hull_meV_per_atom": 65, "magnetic_order": "none"}, "notes_on_the_results": {"notes": ["In 10²¹ V/m², Vzz comes out as −4.64 (asymmetry 0.11) at Pd and −7.72 (asymmetry 0.14) at Pt. That isn't given as a value, since it's what is left of large parts that cancel, on which our codes have disagreed.", "By Löwdin's projections, As's p orbital along the axis of Vzz holds 1.16 electrons, and the two across it 1.16 each on average. These counts move charge from anions to cations, so they compare only between sites with like neighbours, and to about 0.03 electron. In our tests an imbalance of under 0.2 electron followed the gradient poorly."]}, "run_times": {"this_property": ["r²SCAN single point with electric field gradients, 2 runs (8 atoms): 9 s (1,680 k-points) and 33 s (3,456 k-points) on 16 vCPUs.", "r²SCAN single point (8 atoms, 800 k-points): 61 s on 4 vCPUs (Intel Xeon).", "Together these used 15 vCPU-minutes."]}}